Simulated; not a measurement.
{"formula": "Cd(BF4)F", "space_group": "C2/c", "property": "Bader charges", "method": {"name": "r²SCAN, with Bader's analysis of the density", "program": "our DFT code", "known_error": "In our tests on over 100 crystals, our DFT code's and VASP's mean charges of an element differed by 0.01 e in the median, and by about 0.3 e at most, in perchlorates, where our DFT code's match a calculation with all the electrons."}, "notes": ["Sites are numbered by element in the order of the structure's list, and are given only where an element's atoms differ by 0.05 e or more.", "A Bader charge is not an oxidation state: in a salt it's usually smaller, and in an alloy it also counts how the atoms share the space.", "Our own script averages the atoms' charges, and gives any maximum of the density on a bond between two like atoms of a non-metal or metalloid to those atoms.", "The remaining notes are on the crystal's structure and ground state.", "The gap of a halide in r²SCAN is typically 25 to 35% too narrow, by our tests."], "values": {"mean_charges_e": {"Cd": 1.57, "B": 2.52, "F": -0.82}, "charges_of_unlike_sites_e": {"F1": -0.73, "F2": -0.84, "F3": -0.84}, "mean_basin_volumes_Å3": {"Cd": 15.1, "B": 1.0, "F": 16.3}}, "structure": {"cell": {"a": 7.99, "b": 7.319, "c": 7.918, "beta": 120.42}, "sites": [["Cd", "4a", 0, 0, 0], ["B", "4e", 0, 0.4082, 0.25], ["F", "4e", 0, 0.9098, 0.25], ["F", "8f", 0.0219, 0.2977, 0.4053], ["F", "8f", 0.1642, 0.4815, 0.8158]], "relaxed_in": "r²SCAN", "starting_structure": "a calculated one from the Alexandria database"}, "ground_state": {"method": "r²SCAN", "program": "our DFT code", "energy_above_hull_meV_per_atom": 47, "magnetic_order": "none"}, "notes_on_the_results": {"notes": ["The basins leave out 2% of the cell, where the density is under 0.001 electrons per bohr³."]}, "run_times": {"this_property": ["Our DFT code, r²SCAN single point with Bader charges (14 atoms, 180 k-points): 36 s on 4 vCPUs (Intel Xeon)."]}}